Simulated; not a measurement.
{"formula": "Ca2CrSbO6", "space_group": "P2_1/c", "property": "quasiparticle band gap", "method": {"name": "G₀W₀ from r²SCAN, without phonons or spin–orbit coupling, but for the values that name the coupling", "program": "VASP 6.6.1", "known_error": "In our tests on 16 magnetic insulators of 3d metals, G₀W₀ from r²SCAN missed the measured gap, mostly an optical one, by 0.35 eV on average and by 1.1 at worst, and was usually too narrow."}, "notes": ["The d orbitals of Cr are filled as in the ground state, but neither r²SCAN nor G₀W₀ has a U.", "Excitations within a partly filled d shell can absorb light far below this gap.", "VASP gives the quasiparticle levels, in the ground state's magnetic order, and our own scripts extrapolate them in k-points and basis and interpolate them between k-points.", "The remaining notes are on the crystal's structure and ground state.", "r²SCAN+U can choose the wrong magnetic order, or give one to a crystal that really has none."], "caution": "Some of these results are doubtful; see the notes after them.", "values": {"band_gap_eV": 3.25, "gap_type": "direct, or nearly so", "valence_top_at": "Γ", "conduction_bottom_at": "Γ", "least_direct_gap_eV": 3.25, "numerical_error_eV": 0.11, "band_gap_with_spin_orbit_eV": 3.24, "band_gap_in_r²SCAN_eV": 1.92, "distance_between_the_two_spins'_valence_tops_eV": 2.07, "distance_between_the_two_spins'_conduction_bottoms_eV": 0.61, "quasiparticle_weight_at_valence_top": 0.72, "quasiparticle_weight_at_conduction_bottom": 0.75}, "structure": {"cell": {"a": 5.404, "b": 5.518, "c": 9.386, "beta": 124.93}, "sites": [["Ca", "4e", 0.2376, 0.0485, 0.7493], ["Cr", "2a", 0, 0, 0], ["Sb", "2d", 0.5, 0, 0.5], ["O", "4e", 0.1593, 0.2044, 0.4542], ["O", "4e", 0.2506, 0.7074, 0.4528], ["O", "4e", 0.3403, 0.0266, 0.251]], "relaxed_in": "r²SCAN+U (U = 1 eV on Cr)", "starting_structure": "a calculated one from the Open Quantum Materials Database"}, "ground_state": {"method": "r²SCAN+U", "program": "our DFT code", "energy_above_hull_meV_per_atom": 0, "band_gap_eV": 2.27, "band_gap_with_spin_orbit_eV": 2.27, "magnetic_order": "ferromagnetic"}, "notes_on_the_results": {"notes": ["Both edges belong to the majority spin.", "Other k-points, in another valley or along a flat band, lie so near an edge in energy that whether the gap is direct is too close to tell.", "The valence top of the majority spin lies 2.07 eV above the other spin's, and the conduction bottom of the majority spin lies 0.61 eV below the other spin's. The two bottoms lie 0.49 eV apart in r²SCAN+U and 0.37 eV apart in r²SCAN.", "By their charge within the atoms' spheres, the states at the top are 61% Cr d and 28% O p, and those at the bottom 56% Cr d, 15% O p and 12% Sb s. Those at the other spin's bottom are 47% Cr d, 19% Sb s and 11% O p. In these runs r²SCAN's own gap is 1.92 eV. The electrons' permittivity ε∞, in the RPA on r²SCAN's orbitals, is 4.2 on the finest mesh. The quasiparticles' weights Z are 0.72 at the top and 0.75 at the bottom.", "Convergence: meshes of 4 and 8 k-points, with the screening and the empty bands cut off at 100 eV, put the two edge states 3.48 eV apart. Extrapolating the mesh changes that by 0.00 eV, and extrapolating the basis by −0.23 eV. These steps are numerical, and only their sum is G₀W₀'s gap. The basis's effect was found on a coarse mesh, with cutoffs of up to 360 eV, and carried to these states by a fit on their orbitals. The gap's numerical error is about ±0.11 eV, mostly from the basis. The error of the conduction bottoms' distance is about ±0.11 eV.", "With spin–orbit coupling and the spins along c, the gap is 3.24 eV and the two spins' conduction bottoms lie 0.61 eV apart. The shifts are those of like states in self-consistent r²SCAN+U, at the edges' k-points and others near them in energy. That run has a U of 4 eV, starts from the collinear filling of the d orbitals, and tries no other.", "The remaining notes are on the crystal's structure and ground state.", "The gap depends on the magnetic order: on the k-points of the final runs in r²SCAN+U, an order with opposed spins at +2.5 meV per Cr has a gap about 0.3 eV wider than the given order's."]}, "run_times": {"this_property": ["Our DFT code, r²SCAN+U single point with band energies (20 atoms, 192 k-points, bands at 1 k-point, spin-polarised): 20 s on 16 vCPUs (Intel Xeon)."]}}